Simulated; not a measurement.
{"formula": "Ba3Sc2TeO9", "space_group": "P6_3mc", "property": "dielectric response", "method": {"name": "r²SCAN perturbation theory, at 0 K", "program": "dft", "known_error": "In our tests against measurements, in r²SCAN, electronic permittivities under 5, in transition metals' compounds, were typically 10% off (4 crystals), and static ones from 20 to 40 were 16% off (20, mostly measured at room temperature)."}, "notes": ["The indices and the reflectance, at normal incidence, hold well below the gap and above the vibrations, and the polarisability is by Clausius and Mossotti's relation. A single permittivity is a mean over directions, and the single index and the reflectance follow from the mean electronic permittivity. The principal indices are listed lowest first, and the birefringence is their spread.", "Tensors have x along a and y in the plane of a and b, and a Born tensor is that of the atom at its site's listed position, with a row for each direction of the field. An element's sites are numbered in the structure's order.", "The listed frequencies are harmonic, at Γ and transverse, with each degenerate set given once. Stability away from Γ wasn't calculated.", "The static permittivity is for a cell that keeps its shape, so it leaves out any part from a piezoelectric strain.", "The values leave out spin–orbit coupling.", "The remaining notes are on the crystal's structure and ground state.", "The gap in r²SCAN is typically 20 to 30% too narrow, by our tests."], "structure": {"cell": {"a": 5.89, "c": 14.598}, "sites": [["Ba", "2a", 0, 0, 0], ["Ba", "2b", "1/3", "2/3", 0.1515], ["Ba", "2b", "1/3", "2/3", 0.836], ["Sc", "2a", 0, 0, 0.2405], ["Sc", "2b", "1/3", "2/3", 0.5986], ["Te", "2b", "1/3", "2/3", 0.4018], ["O", "6c", 0.1631, 0.8369, 0.6629], ["O", "6c", 0.1765, 0.8235, 0.3286], ["O", "6c", 0.4838, 0.5162, 0.4839]], "relaxed_in": "r²SCAN", "starting_structure": "a guess, made by putting other elements into another crystal's structure, and relaxing or resizing it with learned potentials"}, "values": {"static_permittivity": 23.5, "electronic_permittivity": 3.97, "ionic_permittivity": 19.5, "refractive_index": 1.99, "principal_refractive_indices": [1.984, 1.996, 1.996], "birefringence": 0.012, "reflectance_below_the_gap": 0.11, "electronic_polarisability_Å3_per_formula_unit": 26.0, "static_permittivity_tensor": [[23.7, 0, 0], [0, 23.7, 0], [0, 0, 22.9]], "electronic_permittivity_tensor": [[3.98, 0, 0], [0, 3.98, 0], [0, 0, 3.94]], "born_charges_e": [{"site": "Ba1", "mean": 2.72, "tensor": [[2.75, 0, 0], [0, 2.75, 0], [0, 0, 2.65]]}, {"site": "Ba2", "mean": 2.82, "tensor": [[2.87, 0, 0], [0, 2.87, 0], [0, 0, 2.71]]}, {"site": "Ba3", "mean": 2.74, "tensor": [[2.83, 0, 0], [0, 2.83, 0], [0, 0, 2.57]]}, {"site": "Sc1", "mean": 4.35, "tensor": [[4.5, 0, 0], [0, 4.5, 0], [0, 0, 4.05]]}, {"site": "Sc2", "mean": 3.67, "tensor": [[3.59, 0, 0], [0, 3.59, 0], [0, 0, 3.82]]}, {"site": "Te", "mean": 4.82, "tensor": [[4.66, 0, 0], [0, 4.66, 0], [0, 0, 5.15]]}, {"site": "O1", "mean": -2.62, "tensor": [[-3.18, 0.72, 0.83], [0.72, -2.35, -0.48], [0.69, -0.4, -2.34]]}, {"site": "O2", "mean": -2.28, "tensor": [[-2.54, 0.43, -0.64], [0.43, -2.04, 0.37], [-0.67, 0.39, -2.27]]}, {"site": "O3", "mean": -2.13, "tensor": [[-2.13, 0.21, -0.06], [0.21, -1.89, 0.03], [-0.1, 0.06, -2.37]]}], "infrared_active_frequencies_cm-1": [49, 76, 89, 96, 101, 102, 122, 180, 222, 267, 293, 314, 324, 327, 361, 396, 412, 416, 471, 551, 578, 621, 628, 698, 796], "permittivity_that_each_adds": [0.11, 1.48, 4.02, 0.02, 2.78, 0.61, 4.69, 0.02, 0.64, 0.13, 1.08, 1.53, 0.54, 0.21, 0.05, 0.31, 0.02, 0.0, 0.17, 0.03, 0.62, 0.27, 0.13, 0.06, 0.01], "other_optical_frequencies_cm-1": [39, 51, 61, 72, 87, 90, 101, 106, 108, 120, 133, 157, 161, 164, 213, 229, 254, 256, 283, 324, 347, 385, 385, 390, 411, 429, 521, 552, 578, 620, 662, 740, 801], "highest_polar_longitudinal_frequency_cm-1": 804}, "ground_state": {"method": "r²SCAN", "program": "dft", "energy_above_hull_meV_per_atom": 0, "magnetic_order": "none"}, "notes_on_the_results": {"notes": ["Of the 19.5 that the ions add to the mean permittivity, 4.69 comes from the vibration at 122 cm⁻¹ (kinetic energy 57% Ba, 25% O and 14% Te), 4.02 from that at 89 cm⁻¹ (76% Ba and 21% O) and 2.78 from that at 101 cm⁻¹ (58% Ba, 20% O and 18% Te). The lowest vibration that adds 0.1 or more is at 49 cm⁻¹ (73% O and 14% Ba), and adds 0.11. The polar vibrations' mean frequency, weighted by what each adds and taken over inverse squares, is 114 cm⁻¹.", "The lowest optical vibration's kinetic energy is 100% O, and the highest one's 92% O."]}, "run_times": {"this_property": ["r²SCAN DFPT Γ-point phonons, permittivity and Born charges with their ground state (30 atoms, 32 k-points, further k-points of its own for the field's response): 1.8 min on 16 vCPUs (AMD EPYC)."]}}